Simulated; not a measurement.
{"formula": "ZnVSiO5", "space_group": "P-1", "property": "lattice thermal conductivity", "of": {"temperature_K": 600}, "method": {"name": "the phonons' Boltzmann equation with three-phonon, four-phonon and isotope scattering but none by spins, and wave-like tunnelling between branches, on forces from r²SCAN+U", "program": "The DFT code, phono3py 4.13 and FourPhonon 1.3, with our own scripts for the force constants", "known_error": "In our test of r²SCAN near 300 K on 7 crystals with such strongly damped phonons, it was typically a factor of 1.4 from the measured value, and mostly too low. None of those was a metal or a magnet, or held hydrogen."}, "notes": ["The crystal is taken as perfectly ordered, and any mixing of its elements on one kind of site, as in a solid solution, would usually lower the conductivity, and greatly if their masses differ widely.", "The conductivity is a mean over directions, for the perfect lattice as it is at 0 K, whether or not that survives to this temperature.", "The force constants were fitted to the forces in 142 randomly displaced supercells, with Born charges found by perturbation theory with PBEsol+U, on the crystal as relaxed in that, with a U of 2.4 eV on V.", "The forces are those of the ferromagnetic state that was calculated, at 0 K. Heat that the spins carry is left out, and so is their scattering of phonons. That scattering would lower the lattice's part, above all where the spins are disordered. In our test at 300 K, MnF₂, MnO and MnTe, and NiO and Fe₂O₃ with a U, came out at 0.7 to 1.4 times their measured conductivities, but Cr₂O₃ at 3.4 times.", "The strongest bonds set the cubic forces' share, which says little of a loosely held atom.", "The carriers' medians are weighted by the heat that each mode carries, and that of the free path needn't be the product of the other two. These medians follow whichever modes still carry the heat, so more scattering can raise them.", "Branches are counted from the lowest at each wavevector.", "The phonons' mesh has 441 wavevectors, and a listed mode's share of the heat is that of all its equivalent wavevectors together. The modes nearest Γ also stand for the longer waves that the mesh misses, so their shares, and those of the lowest frequencies, depend on the mesh. The four-phonon rates are sampled at random, so the lifetime and share of a mode that is scattered mostly that way can be far off.", "Tunnelling between branches is in the conductivity, and is left out of the shares of the heat and of the medians.", "The heat capacity and the diffusivity too are the vibrations' alone.", "Wavevectors q are in the reciprocal axes of the conventional cell.", "The remaining notes are on the crystal's structure and ground state.", "r²SCAN+U can choose the wrong magnetic order, or give one to a crystal that really has none.", "A U can give moments to a compound with one d electron that really has none, as it does the metal SrVO₃, and VO₂, whose ions really pair."], "caution": "Some of these results are doubtful; see the notes after them.", "structure": {"cell": {"a": 5.139, "b": 5.46, "c": 7.087, "alpha": 106.6, "beta": 107.04, "gamma": 101.23}, "sites": [["Zn", "2i", 0.274, 0.6627, 0.2733], ["V", "1a", 0, 0, 0], ["V", "1b", 0, 0, 0.5], ["Si", "2i", 0.3154, 0.6461, 0.7571], ["O", "2i", 0.0818, 0.6514, 0.8727], ["O", "2i", 0.1026, 0.955, 0.2715], ["O", "2i", 0.2389, 0.7682, 0.5719], ["O", "2i", 0.3379, 0.3415, 0.6667], ["O", "2i", 0.3653, 0.1888, 0.0675]], "relaxed_in": "r²SCAN+U (U = 1 eV on V)", "starting_structure": "a calculated one from the Alexandria database"}, "values": {"conductivity_W_per_m_K": 2.7, "conductivity_by_axis_W_per_m_K": {"a": 2.8, "b": 2.5, "c": 2.6}, "principal_conductivities_W_per_m_K": [2.3, 2.7, 3.0], "isotopically_pure_conductivity_W_per_m_K": 2.7, "conductivity_in_100_nm_grains_W_per_m_K": 2.4, "conductivity_by_axis_within_one_100_nm_grain_W_per_m_K": {"a": 2.6, "b": 2.3, "c": 2.3}, "frequency_below_which_heat_is_carried_in_100_nm_grains_cm-1": {"50%": 113, "90%": 489}, "percent_of_heat_by_the_lowest_three_branches_in_100_nm_grains": 46, "lattice_thermal_diffusivity_mm2_per_s": 0.79, "isochoric_heat_capacity_MJ_per_m3_K": 3.4, "heat_carriers": {"median_free_path_nm": 4.1, "median_speed_km_per_s": 3.3, "median_lifetime_ps": 1.6, "percent_of_heat_capacity_that_carries_half_the_heat": 1.0}, "frequency_below_which_heat_is_carried_cm-1": {"50%": 87, "90%": 433}, "percent_of_heat_by_frequency_cm-1": {"0 to 100": 53, "100 to 200": 20, "200 to 300": 10, "300 to 400": 5, "400 to 500": 3, "500 to 600": 2, "600 to 700": 3, "over 700": 3}, "percent_of_heat_by_branch": {"1": 22, "2": 18, "3": 14, "4": 5, "5": 3, "6": 3, "7 to 48": 35}, "modes_that_carry_the_most_heat": [{"branch": 1, "at": "q = (0, 0, 1/7)", "equivalent_wavevectors": 2, "frequency_cm-1": 30, "speed_km_per_s": 4.0, "lifetime_ps": 34, "percent_of_heat": 5.5}, {"branch": 3, "at": "q = (1/9, 0, 0)", "equivalent_wavevectors": 2, "frequency_cm-1": 63, "speed_km_per_s": 7.4, "lifetime_ps": 5.8, "percent_of_heat": 3.3}, {"branch": 2, "at": "q = (1/9, −1/7, 0)", "equivalent_wavevectors": 2, "frequency_cm-1": 43, "speed_km_per_s": 4.0, "lifetime_ps": 16, "percent_of_heat": 2.9}, {"branch": 1, "at": "q = (1/9, 0, −1/7)", "equivalent_wavevectors": 2, "frequency_cm-1": 29, "speed_km_per_s": 3.4, "lifetime_ps": 15, "percent_of_heat": 1.8}, {"branch": 2, "at": "q = (0, 1/7, 0)", "equivalent_wavevectors": 2, "frequency_cm-1": 39, "speed_km_per_s": 3.9, "lifetime_ps": 9.6, "percent_of_heat": 1.8}, {"branch": 1, "at": "q = (1/9, −1/7, 0)", "equivalent_wavevectors": 2, "frequency_cm-1": 39, "speed_km_per_s": 3.7, "lifetime_ps": 11, "percent_of_heat": 1.8}, {"branch": 2, "at": "q = (0, 0, 1/7)", "equivalent_wavevectors": 2, "frequency_cm-1": 36, "speed_km_per_s": 4.6, "lifetime_ps": 8.7, "percent_of_heat": 1.8}, {"branch": 2, "at": "q = (1/9, 0, 0)", "equivalent_wavevectors": 2, "frequency_cm-1": 34, "speed_km_per_s": 3.9, "lifetime_ps": 11, "percent_of_heat": 1.8}], "heat_capacity_weighted_anharmonic_linewidth_percent_of_frequency": 6.0, "cubic_forces_at_classical_thermal_displacements_percent_of_harmonic": 21, "four_phonon_percent_of_heat_carrying_phonons_scattering": 19, "tunnelling_percent_of_conductivity": 35}, "ground_state": {"method": "r²SCAN+U", "program": "dft", "energy_above_hull_meV_per_atom": 46, "magnetic_order": "ferromagnetic", "kind_of_order_is_decided_in_this_method": false}, "notes_on_the_results": {"notes": ["The direction of the lowest principal value lies 35° from b.", "The conductivity would be 18% higher without four-phonon scattering, and unchanged in the relaxation-time approximation.", "Our own correction for the longest sound waves, which phono3py's mesh samples poorly, gives 10% of the conductivity.", "The grains' walls are taken to scatter every phonon. The conductivity in grains includes 0.92 W/(m K) of tunnelling, which was calculated again with the walls' scattering added to the modes' widths. The values by axis within one grain include tunnelling.", "Tunnelling isn't calculated again for the mean values without four-phonon scattering and with one isotope of each element, but is held at 0.92 W/(m K).", "By the fitted force constants, the lowest optical mode at Γ is 88 cm⁻¹, moving the atoms mostly along c, with 86% of its kinetic energy on Zn and 11% on O; and the lowest mode of the waves that double the cell, at q = (0, 1/2, 0), is 63 cm⁻¹, with 72% of its kinetic energy on Zn and 18% on O. A mode can be low because its atoms are heavy, so these shares needn't show which atom is held most loosely.", "At 600 K its phonons are strongly damped. Heat then also shifts their frequencies, which is left out, and can change the value by a third or more.", "A separate calculation of its harmonic spectrum, by frozen waves, found no imaginary mode at its own wavevectors.", "The remaining notes are on the crystal's structure and ground state.", "The magnetic order is undecided, since the lowest states are too close to rank with confidence.", "The gap depends on the order: in r²SCAN+U and on the same k-points, another state, with opposed spins and no net moment, has a gap that is 0.11 eV wider."]}, "run_times": {"this_property": ["Drawing of randomly displaced supercells: 3 s on 4 vCPUs (Intel Xeon).", "r²SCAN+U single point, 146 runs (spin-polarised): from 16 s (48 atoms, 12 k-points) to 83 s (80 atoms, 12 k-points) on 16 vCPUs, summing to 91 min.", "PBEsol+U single point, 4 runs (16 atoms, spin-polarised): from 9 s (36 k-points, light settings) to 22 s (60 k-points) on 4 vCPUs (Intel Xeon), summing to 58 s.", "PBEsol+U single point (16 atoms, 240 k-points, spin-polarised): 13 s on 16 vCPUs (AMD EPYC).", "PBEsol+U search for the lowest filling of the orbitals, 2 runs (16 atoms, 18 k-points, spin-polarised, light settings): 7 to 97 s each on 4 vCPUs (Intel Xeon).", "PBEsol+U relaxation (16 atoms, 60 k-points, spin-polarised, 7 steps): 12 s on 16 vCPUs (AMD EPYC).", "PBEsol+U single point with band energies, 3 runs (16 atoms, 240 k-points, spin-polarised): from 14 s (bands at 54 k-points) to 21 s (bands at 216 k-points) on 16 vCPUs (AMD EPYC), summing to 53 s.", "PBEsol+U DFPT permittivity and Born charges with their ground state (16 atoms, 144 k-points, further k-points of its own for the field's response, spin-polarised): 81 s on 16 vCPUs (AMD EPYC).", "phono3py and FourPhonon, phonon Boltzmann transport with three-phonon scattering and randomly sampled four-phonon processes, after a fit of force constants to given forces (16 atoms, 441 three-phonon q-points): 10 min on 16 vCPUs (AMD EPYC).", "Together these used 28 vCPU-hours."]}}